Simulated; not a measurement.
{"series": "Si on O's site in different crystals", "what_changes": "the host, in order of its band gap", "about": "These values are gathered from the members' own records, and the series may have further members that aren't given here. A pair of members is compared in the methods that have both. The methods disagree on it if two put it in opposite orders, each by more than any stated margin, and it's otherwise too close to tell if one is within that margin. Signs are counted likewise. A percentage is null where the mean size is within the margin. Agreement between methods doesn't show that they're right.", "quantities": [{"quantity": "the donor level, at which it stops being positive, in eV below the conduction-band bottom", "methods_and_checks": ["Each member is one guest atom in a supercell at one k-point, corrected for the cell's size, and usually by a larger cell in r²SCAN, which in narrow gaps has four. With VASP its structures were searched for in PBEsol and relaxed in r²SCAN, with rVV10 where that is named. The hybrids HSE06 and DD-RSH-CAM, in our DFT code, start mainly from those and from each other's, and r²SCAN's levels are set against HSE06's band edges, so the three aren't independent. Spin–orbit coupling is left out. Where an element has several sites, members may be on different ones. A value that isn't settled is left out, and the members' own records have further doubts. On 104 measured levels r²SCAN was 14% of the gap off on average, which passed our mark. It missed on 3d metals on a site and in Ge. On 105 measured levels HSE06 was 13% of the gap off on average, which passed our mark. It missed on 3d metals on a site, on interstitials and in Ge. On 98 measured levels DD-RSH-CAM was 16% of the gap off on average, which passed our mark. It missed on 3d metals on a site, on interstitials, in Ge, on single acceptors, on interstitial hydrogen and on 3d metals. The tests of the method as it's run here weren't blind: the calculation, and our rules for which values count, were refined after results on those cases had been seen, though nothing was fitted to them. In earlier blind tests against measurement, all three passed our mark on hydrogen and missed it on single donors, and r²SCAN passed it on 3d metals and missed it on single acceptors. A level in the gap is never negative, so the tally of signs says nothing here."], "members": [{"member": "SnO (P4/nmm)", "note": "None is counted, though there may be one, in each method."}, {"member": "Cu2O (Pn-3m)", "note": "It isn't settled in DD-RSH-CAM.", "r²SCAN": 1.41, "HSE06": 1.42}, {"member": "ZnO (P6_3mc)", "note": "A hydrogen-like model gives it in each method.", "r²SCAN": 0.03, "HSE06": 0.03, "DD-RSH-CAM": 0.03}, {"member": "In2O3 (Ia-3)", "note": "None is counted, though there may be one, in r²SCAN. It isn't settled in HSE06 and DD-RSH-CAM."}, {"member": "SnO2 (P4_2/mnm)", "note": "None is counted, though there may be one, in r²SCAN. It isn't settled in HSE06 and DD-RSH-CAM. It was also given starting structures that our other runs suggested, which other members may have lacked."}, {"member": "ZnInGaO4 (R3m)", "note": "None is counted, though there may be one, in r²SCAN. It isn't settled in HSE06 and DD-RSH-CAM."}, {"member": "PbTiO3 (P4mm)", "note": "It is (+2/−2) in r²SCAN. It isn't settled in HSE06 and DD-RSH-CAM.", "r²SCAN": 0.7}, {"member": "TiO2 (P4_2/mnm)", "note": "None is counted, though there may be one, in r²SCAN. It isn't settled in HSE06 and DD-RSH-CAM."}, {"member": "BaTiO3 (P4mm)", "note": "A hydrogen-like model gives it in r²SCAN. It isn't settled in HSE06 and DD-RSH-CAM. The host is probably unstable at 0 K.", "r²SCAN": 0.0}, {"member": "CeO2 (Fm-3m)", "note": "None is counted, though there may be one, in r²SCAN. It isn't settled in HSE06 and DD-RSH-CAM."}, {"member": "SrTiO3 (Pm-3m)", "note": "A hydrogen-like model gives it in r²SCAN. It isn't settled in HSE06 and DD-RSH-CAM. The host is probably unstable at 0 K. It has no larger supercell.", "r²SCAN": 0.0}, {"member": "GeO2 (P4_2/mnm)", "note": "It is (+2/0) in HSE06 and DD-RSH-CAM. None is counted, though there may be one, in r²SCAN.", "HSE06": 0.44, "DD-RSH-CAM": 0.81}, {"member": "TiO2 (I4_1/amd)", "note": "A hydrogen-like model gives it in r²SCAN. It isn't settled in HSE06 and DD-RSH-CAM.", "r²SCAN": 0.0}, {"member": "MgZnO2 (Pmc2_1)", "note": "None is counted, though there may be one, in r²SCAN. It isn't settled in HSE06 and DD-RSH-CAM. At a charge of 0 the larger supercell gave no usable energy for its lowest state. HSE06 isn't given the part of the larger supercell's change that it has already gained."}, {"member": "BaTiO3 (R3m)", "note": "It is (+2/0) in each method. HSE06 isn't given the part of the larger supercell's change that it has already gained.", "r²SCAN": 0.36, "HSE06": 0.36, "DD-RSH-CAM": 0.81}, {"member": "Pb2ZrTiO6 (R3m)", "note": "It is (+4/−2) in each method. It was also given starting structures that our other runs suggested, which other members may have lacked.", "r²SCAN": 0.88, "HSE06": 0.85, "DD-RSH-CAM": 1.01}, {"member": "Ga2O3 (C2/m)", "note": "It is (+2/0) in each method.", "r²SCAN": 0.9, "HSE06": 0.86, "DD-RSH-CAM": 1.28}, {"member": "Nb2O5 (C2/c)", "note": "None is counted, though there may be one, in r²SCAN. It isn't settled in HSE06 and DD-RSH-CAM."}, {"member": "Ga2O3 (R-3c)", "note": "It is (+2/0) in r²SCAN. It isn't settled in HSE06 and DD-RSH-CAM.", "r²SCAN": 0.61}, {"member": "LiNbO3 (R3c)", "note": "It is (+1/−1) in HSE06 and DD-RSH-CAM. It isn't settled in r²SCAN.", "HSE06": 0.41, "DD-RSH-CAM": 0.71}, {"member": "ZrO2 (P2_1/c)", "note": "It is (+2/0) in each method.", "r²SCAN": 1.03, "HSE06": 0.95, "DD-RSH-CAM": 1.24}, {"member": "HfZrO4 (Cmmm)", "note": "It is (+4/0) in each method.", "r²SCAN": 1.23, "HSE06": 1.16, "DD-RSH-CAM": 1.48}, {"member": "La2O3 (P-3m1)", "note": "It is (+4/0) in each method.", "r²SCAN": 1.54, "HSE06": 1.49, "DD-RSH-CAM": 1.77}, {"member": "HfZrO4 (P-1)", "note": "It is (+2/0) in each method.", "r²SCAN": 1.19, "HSE06": 1.12, "DD-RSH-CAM": 1.44}, {"member": "LiTaO3 (R3c)", "note": "It is (+2/0) in each method.", "r²SCAN": 0.82, "HSE06": 0.71, "DD-RSH-CAM": 1.04}, {"member": "LaAlO3 (R-3c)", "note": "It is (+2/0) in each method.", "r²SCAN": 1.71, "HSE06": 1.84, "DD-RSH-CAM": 2.01}, {"member": "ZrO2 (Pca2_1)", "note": "It is (+2/0) in HSE06 and DD-RSH-CAM.", "r²SCAN": 1.63, "HSE06": 1.57, "DD-RSH-CAM": 1.85}, {"member": "Sc2O3 (Ia-3)", "note": "It is (+3/0) in each method.", "r²SCAN": 2.03, "HSE06": 1.86, "DD-RSH-CAM": 2.48}, {"member": "HfZrO4 (P2_1)", "r²SCAN": 1.79, "HSE06": 1.75, "DD-RSH-CAM": 2.01}, {"member": "HfO2 (P2_1/c)", "note": "It is (+2/0) in each method.", "r²SCAN": 1.49, "HSE06": 1.41, "DD-RSH-CAM": 1.74}, {"member": "HfO2 (Pca2_1)", "note": "It is (+2/0) in HSE06 and DD-RSH-CAM.", "r²SCAN": 2.16, "HSE06": 2.07, "DD-RSH-CAM": 2.37}, {"member": "Y3Al5O12 (Ia-3d)", "note": "It is (+2/0) in each method.", "r²SCAN": 1.79, "HSE06": 1.79, "DD-RSH-CAM": 2.24}, {"member": "MgAl2O4 (Fd-3m)", "r²SCAN": 2.6, "HSE06": 2.72, "DD-RSH-CAM": 3.4}, {"member": "Al2O3 (R-3c)", "r²SCAN": 3.06, "HSE06": 3.25, "DD-RSH-CAM": 3.8}, {"member": "BeO (P6_3mc)", "r²SCAN": 4.6, "HSE06": 4.73, "DD-RSH-CAM": 5.4}], "agreement": {"margin": 0.05, "all methods": {"on_each_member's_sign": {"agree": 21, "disagree": 0, "too_close_to_tell": 1}, "on_each_pair's_order": {"agree": 215, "disagree": 2, "too_close_to_tell": 12}}, "HSE06 against r²SCAN": {"on_each_member's_sign": {"agree": 19, "disagree": 0, "too_close_to_tell": 1}, "on_each_pair's_order": {"agree": 182, "disagree": 1, "too_close_to_tell": 7}, "mean_difference": -0.0155, "mean_absolute_difference_as_percent_of_the_mean_size": 4.6, "mean_absolute_difference_in_changes_between_members_as_percent_of_their_mean_size": 9.5}, "DD-RSH-CAM against r²SCAN": {"on_each_member's_sign": {"agree": 18, "disagree": 0, "too_close_to_tell": 1}, "on_each_pair's_order": {"agree": 163, "disagree": 1, "too_close_to_tell": 7}, "mean_difference": 0.345, "mean_absolute_difference_as_percent_of_the_mean_size": 21.3, "mean_absolute_difference_in_changes_between_members_as_percent_of_their_mean_size": 21.6}}}, {"quantity": "the acceptor level, at which it turns negative, in eV above the valence-band top", "methods_and_checks": ["Each member is one guest atom in a supercell at one k-point, corrected for the cell's size, and usually by a larger cell in r²SCAN, which in narrow gaps has four. With VASP its structures were searched for in PBEsol and relaxed in r²SCAN, with rVV10 where that is named. The hybrids HSE06 and DD-RSH-CAM, in our DFT code, start mainly from those and from each other's, and r²SCAN's levels are set against HSE06's band edges, so the three aren't independent. Spin–orbit coupling is left out. Where an element has several sites, members may be on different ones. A value that isn't settled is left out, and the members' own records have further doubts. On 104 measured levels r²SCAN was 14% of the gap off on average, which passed our mark. It missed on 3d metals on a site and in Ge. On 105 measured levels HSE06 was 13% of the gap off on average, which passed our mark. It missed on 3d metals on a site, on interstitials and in Ge. On 98 measured levels DD-RSH-CAM was 16% of the gap off on average, which passed our mark. It missed on 3d metals on a site, on interstitials, in Ge, on single acceptors, on interstitial hydrogen and on 3d metals. The tests of the method as it's run here weren't blind: the calculation, and our rules for which values count, were refined after results on those cases had been seen, though nothing was fitted to them. In earlier blind tests against measurement, all three passed our mark on hydrogen and missed it on single donors, and r²SCAN passed it on 3d metals and missed it on single acceptors. A level in the gap is never negative, so the tally of signs says nothing here."], "members": [{"member": "SnO (P4/nmm)", "note": "It is (0/−2) in HSE06 and DD-RSH-CAM. None is counted, though there may be one, in r²SCAN+rVV10.", "HSE06": 0.32, "DD-RSH-CAM": 0.36}, {"member": "Cu2O (Pn-3m)", "note": "It isn't settled in DD-RSH-CAM.", "r²SCAN": 1.55, "HSE06": 0.93}, {"member": "ZnO (P6_3mc)", "note": "None was found in each method."}, {"member": "In2O3 (Ia-3)", "note": "None is counted, though there may be one, in r²SCAN. It isn't settled in HSE06 and DD-RSH-CAM."}, {"member": "SnO2 (P4_2/mnm)", "note": "None is counted, though there may be one, in r²SCAN. It isn't settled in HSE06 and DD-RSH-CAM. It was also given starting structures that our other runs suggested, which other members may have lacked."}, {"member": "ZnInGaO4 (R3m)", "note": "None is counted, though there may be one, in r²SCAN. It isn't settled in HSE06 and DD-RSH-CAM."}, {"member": "PbTiO3 (P4mm)", "note": "It is (+2/−2) in r²SCAN. It isn't settled in HSE06 and DD-RSH-CAM.", "r²SCAN": 2.36}, {"member": "TiO2 (P4_2/mnm)", "note": "None is counted, though there may be one, in r²SCAN. It isn't settled in HSE06 and DD-RSH-CAM."}, {"member": "BaTiO3 (P4mm)", "note": "None is counted, though there may be one, in r²SCAN. It isn't settled in HSE06 and DD-RSH-CAM. The host is probably unstable at 0 K."}, {"member": "CeO2 (Fm-3m)", "note": "None is counted, though there may be one, in r²SCAN. It isn't settled in HSE06 and DD-RSH-CAM."}, {"member": "SrTiO3 (Pm-3m)", "note": "None is counted, though there may be one, in r²SCAN. It isn't settled in HSE06 and DD-RSH-CAM. The host is probably unstable at 0 K. It has no larger supercell."}, {"member": "GeO2 (P4_2/mnm)", "note": "None is counted, though there may be one, in each method."}, {"member": "TiO2 (I4_1/amd)", "note": "None is counted, though there may be one, in r²SCAN. It isn't settled in HSE06 and DD-RSH-CAM."}, {"member": "MgZnO2 (Pmc2_1)", "note": "None is counted, though there may be one, in r²SCAN. It isn't settled in HSE06 and DD-RSH-CAM. At a charge of 0 the larger supercell gave no usable energy for its lowest state. HSE06 isn't given the part of the larger supercell's change that it has already gained."}, {"member": "BaTiO3 (R3m)", "note": "None is counted, though there may be one, in r²SCAN. It isn't settled in HSE06 and DD-RSH-CAM. HSE06 isn't given the part of the larger supercell's change that it has already gained."}, {"member": "Pb2ZrTiO6 (R3m)", "note": "It is (+4/−2) in each method. It was also given starting structures that our other runs suggested, which other members may have lacked.", "r²SCAN": 3.0, "HSE06": 3.07, "DD-RSH-CAM": 3.4}, {"member": "Ga2O3 (C2/m)", "note": "None was found in each method."}, {"member": "Nb2O5 (C2/c)", "note": "None is counted, though there may be one, in r²SCAN. It isn't settled in HSE06 and DD-RSH-CAM."}, {"member": "Ga2O3 (R-3c)", "note": "It is (0/−2) in each method.", "r²SCAN": 4.64, "HSE06": 4.63, "DD-RSH-CAM": 5.57}, {"member": "La2O3 (Ia-3)", "note": "It is (0/−2) in each method.", "r²SCAN": 4.28, "HSE06": 4.38, "DD-RSH-CAM": 5.32}, {"member": "LiNbO3 (R3c)", "note": "It is (+1/−1) in HSE06 and DD-RSH-CAM. None is counted, though there may be one, in r²SCAN.", "HSE06": 4.72, "DD-RSH-CAM": 5.48}, {"member": "ZrO2 (P2_1/c)", "note": "It is (0/−2) in each method.", "r²SCAN": 4.51, "HSE06": 4.62, "DD-RSH-CAM": 5.32}, {"member": "HfZrO4 (Cmmm)", "note": "It is (0/−2) in each method.", "r²SCAN": 4.18, "HSE06": 4.33, "DD-RSH-CAM": 5.15}, {"member": "La2O3 (P-3m1)", "note": "It is (0/−2) in each method.", "r²SCAN": 3.96, "HSE06": 3.94, "DD-RSH-CAM": 4.6}, {"member": "HfZrO4 (P-1)", "note": "It is (0/−2) in each method.", "r²SCAN": 4.56, "HSE06": 4.68, "DD-RSH-CAM": 5.41}, {"member": "LiTaO3 (R3c)", "note": "It is (0/−2) in each method.", "r²SCAN": 4.71, "HSE06": 4.77, "DD-RSH-CAM": 5.59}, {"member": "LaAlO3 (R-3c)", "note": "It is (0/−2) in HSE06 and DD-RSH-CAM.", "r²SCAN": 4.05, "HSE06": 4.13, "DD-RSH-CAM": 4.89}, {"member": "ZrO2 (Pca2_1)", "note": "It is (0/−2) in each method.", "r²SCAN": 4.45, "HSE06": 4.54, "DD-RSH-CAM": 5.16}, {"member": "Sc2O3 (Ia-3)", "r²SCAN": 4.64, "HSE06": 4.88, "DD-RSH-CAM": 5.85}, {"member": "Dy2O3 (Ia-3)", "note": "It is (0/−2) in each method.", "r²SCAN": 4.8, "HSE06": 4.82, "DD-RSH-CAM": 5.81}, {"member": "HfZrO4 (P2_1)", "note": "It is (0/−2) in each method.", "r²SCAN": 4.52, "HSE06": 4.63, "DD-RSH-CAM": 5.28}, {"member": "HfO2 (P2_1/c)", "note": "It is (0/−2) in each method.", "r²SCAN": 4.65, "HSE06": 4.78, "DD-RSH-CAM": 5.47}, {"member": "Y2O3 (Ia-3)", "note": "It is (0/−2) in each method.", "r²SCAN": 4.81, "HSE06": 4.85, "DD-RSH-CAM": 5.94}, {"member": "HfO2 (Pca2_1)", "note": "It is (0/−2) in each method.", "r²SCAN": 4.59, "HSE06": 4.7, "DD-RSH-CAM": 5.37}, {"member": "Y3Al5O12 (Ia-3d)", "note": "It is (0/−2) in HSE06 and DD-RSH-CAM.", "r²SCAN": 5.22, "HSE06": 5.24, "DD-RSH-CAM": 6.38}, {"member": "MgAl2O4 (Fd-3m)", "r²SCAN": 5.5, "HSE06": 5.36, "DD-RSH-CAM": 6.79}, {"member": "Al2O3 (R-3c)", "r²SCAN": 5.62, "HSE06": 5.64, "DD-RSH-CAM": 6.97}, {"member": "BeO (P6_3mc)", "r²SCAN": 5.89, "HSE06": 5.72, "DD-RSH-CAM": 7.16}], "agreement": {"margin": 0.05, "all methods": {"on_each_member's_sign": {"agree": 23, "disagree": 0}, "on_each_pair's_order": {"agree": 219, "disagree": 6, "too_close_to_tell": 26}}, "DD-RSH-CAM against HSE06": {"on_each_member's_sign": {"agree": 22, "disagree": 0}, "on_each_pair's_order": {"agree": 204, "disagree": 4, "too_close_to_tell": 23}, "mean_difference": 0.842, "mean_absolute_difference_as_percent_of_the_mean_size": 18.8, "mean_absolute_difference_in_changes_between_members_as_percent_of_their_mean_size": 38.3}, "r²SCAN against HSE06": {"on_each_member's_sign": {"agree": 21, "disagree": 0}, "on_each_pair's_order": {"agree": 190, "disagree": 2, "too_close_to_tell": 18}, "mean_difference": -0.0243, "mean_absolute_difference_as_percent_of_the_mean_size": 2.6, "mean_absolute_difference_in_changes_between_members_as_percent_of_their_mean_size": 16.9}}}, {"quantity": "formation energy from the elements at 0 K, with the Fermi level in mid-gap, in eV", "methods_and_checks": ["The guest comes from its element at 0 K, and any atom that it replaces returns to its own, so no compound limits their chemical potentials. The Fermi level is in the middle of HSE06's gap, and each method has its own lowest charge there. The elements have r²SCAN's structures and magnetic orders in each method, but for weak moments and moves worth under 0.05 eV, and any change that r²SCAN found in a larger supercell is added in each. Unless it's noted otherwise, the r²SCAN and rev-vdW-DF2 values are VASP's, shifted by our DFT code's difference from it on single points in r²SCAN. The HSE06 value comes from the same code and supercells as its levels, with no dispersion forces. The rev-vdW-DF2 value comes from single points in VASP on r²SCAN's structures and spins, at each charge within 0.5 eV of the lowest in r²SCAN. HSE06's and rev-vdW-DF2's formation energies haven't been checked against measurements."], "members": [{"member": "SnO (P4/nmm)", "r²SCAN+rVV10": 6.81, "HSE06": 6.54, "rev-vdW-DF2": 6.54}, {"member": "Cu2O (Pn-3m)", "note": "The charge in mid-gap is 0 in r²SCAN, −1 in HSE06, 0 in rev-vdW-DF2.", "r²SCAN": 3.61, "HSE06": 4.56, "rev-vdW-DF2": 3.39}, {"member": "ZnO (P6_3mc)", "note": "The shift of VASP's values is 0.39 eV downwards.", "r²SCAN": 2.87, "HSE06": 2.74, "rev-vdW-DF2": 2.85}, {"member": "In2O3 (Ia-3)", "note": "The shift of VASP's values is 0.43 eV downwards.", "r²SCAN": -1.36, "rev-vdW-DF2": -1.16}, {"member": "SnO2 (P4_2/mnm)", "note": "The shift of VASP's values is 0.25 eV downwards. It was also given starting structures that our other runs suggested, which other members may have lacked.", "r²SCAN": 0.41, "rev-vdW-DF2": 0.02}, {"member": "ZnInGaO4 (R3m)", "note": "The shift of VASP's values is 0.39 eV downwards.", "r²SCAN": 0.21, "rev-vdW-DF2": 0.19}, {"member": "PbTiO3 (P4mm)", "note": "The shift of VASP's values is 0.28 eV downwards.", "r²SCAN": 2.62, "HSE06": 2.0, "rev-vdW-DF2": 3.18}, {"member": "TiO2 (P4_2/mnm)", "note": "The shift of VASP's values is 0.61 eV downwards.", "r²SCAN": -3.61, "HSE06": -4.72, "rev-vdW-DF2": -2.94}, {"member": "BaTiO3 (P4mm)", "note": "The shift of VASP's values is 0.88 eV downwards. The host is probably unstable at 0 K.", "r²SCAN": 1.49, "HSE06": 0.79, "rev-vdW-DF2": 2.08}, {"member": "CeO2 (Fm-3m)", "note": "The shift of VASP's values is 0.39 eV downwards.", "r²SCAN": -1.65, "HSE06": -3.52, "rev-vdW-DF2": -0.3}, {"member": "SrTiO3 (Pm-3m)", "note": "The shift of VASP's values is 0.54 eV downwards. The host is probably unstable at 0 K. It has no larger supercell."}, {"member": "GeO2 (P4_2/mnm)", "note": "The shift of VASP's values is 0.50 eV downwards.", "r²SCAN": 3.86, "HSE06": 3.54, "rev-vdW-DF2": 3.45}, {"member": "TiO2 (I4_1/amd)", "note": "The shift of VASP's values is 0.53 eV downwards.", "r²SCAN": -5.23, "HSE06": -6.37, "rev-vdW-DF2": -4.65}, {"member": "MgZnO2 (Pmc2_1)", "note": "The shift of VASP's values is 0.36 eV downwards. At a charge of 0 the larger supercell gave no usable energy for its lowest state. HSE06 isn't given the part of the larger supercell's change that it has already gained.", "r²SCAN": 3.49, "rev-vdW-DF2": 3.32}, {"member": "BaTiO3 (R3m)", "note": "The shift of VASP's values is 0.82 eV downwards. HSE06 isn't given the part of the larger supercell's change that it has already gained.", "r²SCAN": 2.89, "HSE06": 2.82, "rev-vdW-DF2": 3.41}, {"member": "Ga2O3 (C2/m)", "note": "The charge in mid-gap is +4 in r²SCAN, +6 in HSE06, +4 in rev-vdW-DF2.", "r²SCAN": 2.74, "HSE06": 2.09, "rev-vdW-DF2": 2.44}, {"member": "Nb2O5 (C2/c)", "note": "The shift of VASP's values is 0.20 eV upwards.", "r²SCAN": -4.03, "HSE06": -4.54, "rev-vdW-DF2": -3.23}, {"member": "Ga2O3 (R-3c)", "note": "The shift of VASP's values is 0.36 eV downwards.", "r²SCAN": 2.66, "rev-vdW-DF2": 2.44}, {"member": "Ta2O5 (C2/c)", "note": "The shift of VASP's values is 0.29 eV downwards. At a charge of +1 the larger supercell gave no usable energy for its lowest state.", "r²SCAN": -0.52, "HSE06": -1.13, "rev-vdW-DF2": -0.07}, {"member": "La2O3 (Ia-3)", "note": "The shift of VASP's values is 0.25 eV downwards.", "r²SCAN": 3.49, "rev-vdW-DF2": 4.6}, {"member": "LiNbO3 (R3c)", "r²SCAN": -1.8, "HSE06": -2.29, "rev-vdW-DF2": -1.2}, {"member": "ZrO2 (P2_1/c)", "note": "The charge in mid-gap is +6 in r²SCAN, +6 in HSE06, +4 in rev-vdW-DF2. The shift of VASP's values is 0.35 eV downwards.", "r²SCAN": 4.56, "HSE06": 4.08, "rev-vdW-DF2": 5.25}, {"member": "HfZrO4 (Cmmm)", "note": "The shift of VASP's values is 0.49 eV downwards.", "r²SCAN": 3.94, "HSE06": 3.62, "rev-vdW-DF2": 4.47}, {"member": "La2O3 (P-3m1)", "note": "The shift of VASP's values is 0.31 eV downwards.", "r²SCAN": 4.26, "HSE06": 3.71, "rev-vdW-DF2": 5.41}, {"member": "HfZrO4 (P-1)", "note": "The shift of VASP's values is 0.29 eV downwards.", "r²SCAN": 5.78, "rev-vdW-DF2": 5.95}, {"member": "LiTaO3 (R3c)", "note": "The shift of VASP's values is 0.28 eV downwards.", "r²SCAN": 0.22, "HSE06": -0.5, "rev-vdW-DF2": 0.57}, {"member": "LaAlO3 (R-3c)", "note": "The shift of VASP's values is 0.25 eV downwards.", "r²SCAN": 9.7, "HSE06": 9.32, "rev-vdW-DF2": 9.81}, {"member": "Sc2O3 (Ia-3)", "note": "The shift of VASP's values is 0.37 eV downwards.", "r²SCAN": 6.76, "HSE06": 6.09, "rev-vdW-DF2": 7.04}, {"member": "Dy2O3 (Ia-3)", "note": "The shift of VASP's values is 0.35 eV downwards.", "r²SCAN": 5.92, "rev-vdW-DF2": 6.24}, {"member": "HfZrO4 (P2_1)", "note": "The shift of VASP's values is 0.23 eV downwards.", "r²SCAN": 5.91, "HSE06": 5.16, "rev-vdW-DF2": 6.69}, {"member": "HfO2 (P2_1/c)", "note": "The shift of VASP's values is 0.37 eV downwards.", "r²SCAN": 6.9, "HSE06": 6.49, "rev-vdW-DF2": 6.91}, {"member": "ZrO2 (P4_2/nmc)", "note": "The shift of VASP's values is 0.36 eV downwards.", "r²SCAN": 0.82, "HSE06": 0.12, "rev-vdW-DF2": 1.53}, {"member": "Y2O3 (Ia-3)", "note": "The shift of VASP's values is 0.23 eV downwards.", "r²SCAN": 6.41, "rev-vdW-DF2": 6.74}, {"member": "HfO2 (Pca2_1)", "r²SCAN": 7.8, "HSE06": 7.03, "rev-vdW-DF2": 8.42}, {"member": "Y3Al5O12 (Ia-3d)", "note": "The shift of VASP's values is 0.25 eV downwards.", "r²SCAN": 7.77, "HSE06": 7.49, "rev-vdW-DF2": 7.91}, {"member": "HfO2 (P4_2/nmc)", "note": "The shift of VASP's values is 0.36 eV downwards.", "r²SCAN": 2.25, "HSE06": 1.28, "rev-vdW-DF2": 2.62}, {"member": "YOF (R-3m)", "note": "The shift of VASP's values is 0.38 eV downwards.", "r²SCAN": 8.01, "rev-vdW-DF2": 8.78}, {"member": "Al2O3 (R-3c)", "note": "The shift of VASP's values is 0.26 eV downwards.", "r²SCAN": 11.88, "HSE06": 11.75, "rev-vdW-DF2": 11.75}]}]}